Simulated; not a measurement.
{"formula": "BaRh2Ge2", "space_group": "I4/mmm", "property": "vacancy", "of": {"defect": "Ba vacancy", "charge": 0}, "method": {"name": "r²SCAN supercell, relaxed in a fixed cell", "program": "dft", "known_error": "In 25 pure metals the vacancy's energy was 0.3 eV from the measured one on average and up to 1.1 eV off; no alloy or metallic compound was checked, and of magnetic compounds only two oxides, whose O vacancies were 0.3 and 0.9 eV too high."}, "notes": ["It is in a supercell of 50 atoms that repeats every 9.4 Å.", "In the compound the chemical potential of Ba is at most its element's, and wherever it is lower, the vacancy costs less by as much."], "caution": "The crystal's structure or ground state is in some doubt; see the notes after the results.", "values": {"formation_energy_with_its_atom_put_in_its_element_eV": 3.31, "the_same_with_no_atom_moved_eV": 3.4, "element_as": "bcc Ba (space group Im-3m)", "change_of_net_moment_muB": 0.0}, "structure": {"cell": {"a": 4.186, "c": 12.213}, "sites": [["Ba", "2a", 0, 0, 0], ["Rh", "4d", 0, 0.5, 0.25], ["Ge", "4e", 0, 0, 0.3513]], "relaxed_in": "r²SCAN", "starting_structure": "a calculated one from the Materials Project"}, "ground_state": {"method": "r²SCAN", "program": "dft", "energy_above_hull_meV_per_atom": 0, "magnetic_order": "none"}, "notes_on_the_results": {"notes": ["Relaxing moves the nearest atoms: 8 Ge by 0.01 Å inwards; 8 Rh by 0.03 Å outwards.", "A learned potential (PET-OMat) gave DFT its first guess, and found no other low minimum by pushing the atoms around this vacancy.", "The remaining notes are on the crystal's structure and ground state.", "Learned potentials relaxed some other structures of this formula and put them higher, and DFT didn't calculate them, so one may still be lower."]}, "run_times": {"this_property": ["The learned potential PET-OMat, relaxations of a supercell with a vacancy (49 atoms, 1 defect position): 30 s on 16 vCPUs (AMD EPYC).", "r²SCAN relaxation in a fixed cell, 2 runs (18 k-points, 4 steps): 45 s (49 atoms) and 48 s (50 atoms) on 16 vCPUs.", "r²SCAN single point, 5 runs: from 16 s (5 atoms, 1,500 k-points) to 2.2 min (49 atoms, 150 k-points) on 16 vCPUs (AMD EPYC), summing to 4.3 min.", "r²SCAN single point (5 atoms, 180 k-points): 11 s on 4 vCPUs (AMD EPYC).", "Together these used 1.7 vCPU-hours.", "Its runs, timed or not, include those on the perfect crystal, but not any shared ones behind its element's energy."]}}